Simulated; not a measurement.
{"material": "amorphous SiO₂/largely crystalline HfO₂ with an oxide layer of 50% Ta and 50% Y, at 3.6×10¹⁴ cations/cm²", "family": "thinner and thicker dipole layers between amorphous silica and largely crystalline hafnia", "design": {"dopant": "Y", "codopant": "Ta", "share": 50, "cations": 4}, "added_cations_1e14_per_cm2": {"Ta": 1.81, "Y": 1.81}, "method": "Learned potentials made this structure. NEP89 quenched the two films, and PET-MAD relaxed them, and then, with every mass set to 25 u, melted the middle of the stack at 5000 K, held it at 3200 K for 4.5 ps, cooled it to 1400 K in 9 ps and then to 100 K, and relaxed it. r²SCAN at 500 eV (PAW, Γ point, dipole correction) then relaxed it for up to 12 steps, towards 0.12 eV/Å. Atoms tagged 0 stayed where the potentials put them, and those tagged 2 moved as one body. The undoped stacks' and crystalline oxides' values were calculated beforehand in the DFT code, with the same PAW files. A threshold shift is the vacuum step of a blank, which is the same stack with a layer of HfO₂, less this stack's. The blank's layer has as many cations as this one. What HSE06 adds to the blank is taken from a blank with eight. No cell was tested for whether bonds still join the silica to the hafnia.", "check_against_measurements": "At this dose the method failed its check. With La, Al and Y, mean shifts from the blank were 0.165 V off, where predicting no shift gives 0.166, though the three came out in the measured order. From the stack with no layer, which wasn't the check's zero, they were 0.05 V off. The measured values were interpolated or scaled from other doses, and the other elements and quantities are unchecked at this one. Measured with Ta alone, in other stacks: about +0.1 V from a cap of unknown dose (Sato et al., VLSI Symposium 2008). Measured with Y alone, in other stacks: −0.14 V for 0.1 nm of its oxide, and −0.22 V for 0.7 nm (Zheng et al., IEEE Transactions on Electron Devices, 2022).", "limits": "There is no silicon channel, gate metal or fixed charge, and the layer was put at the interface by hand. The potentials have no explicit long-range electrostatics. PET-MAD's energies favour large dipoles more than r²SCAN's do, so it probably exaggerates differences between layers. The slab's free faces can set its gap. The melt's height is fixed by an assumed volume for each oxide, which the added thickness mostly repeats.", "note": "This is one small glass. Its step scatters from glass to glass by 0.6 to 1.2 V, depending on the layer, so only the mean of many is a prediction. A state's shares are as the DFT code divides it among the atoms, and another division would give other shares.", "zero_of_the_shifts": "The blank only adds HfO₂ to HfO₂, which should shift nothing, yet its vacuum step lies 0.21 ± 0.05 V from that of the stack with no layer, for an unknown cause. So the zero of these shifts is unsure by about that much, and those from the blank were mostly more negative than the measured ones. This layer's mean shift is negative from the blank and positive from the stack with no layer, so the calculation doesn't show which way it moves a threshold.", "threshold_shift_of_all_cells_V": {"mean": -0.13, "standard_error": 0.082, "cells": 127, "mean_from_the_stack_with_no_layer": 0.084}, "r2SCAN": {"vacuum_step_hafnia_less_silica_eV": -1.528, "slab_gap_eV": 4.131, "highest_filled_state_shares": {"Si": 0.0, "O": 0.95, "Hf": 0.04, "Y": 0.0, "Ta": 0.0}, "lowest_empty_state_shares": {"Si": 0.0, "O": 0.41, "Hf": 0.58, "Y": 0.0, "Ta": 0.01}, "threshold_shift_V": -0.43, "largest_force_left_eV_per_angstrom": 0.111, "dopants": {"Ta": {"effective_coordination_number": 5.58, "oxygen_bond_angstrom": 1.978, "share_of_its_oxygens_on_Si": 0.08, "share_of_its_oxygens_on_Hf": 0.92}, "Y": {"effective_coordination_number": 5.23, "oxygen_bond_angstrom": 2.246, "share_of_its_oxygens_on_Si": 0.45, "share_of_its_oxygens_on_Hf": 0.82}}, "Si_O_Si_bridges": 43, "oxygens_on_one_Si": 10, "O_O_bonds": 0}, "structure_from_the_learned_potentials": {"cell_angstrom": [10.5, 10.5, 28.0], "elements": "Si Si Si O Si O Si O O O O Si Si Si Si O O Si O Si Si O O Si O Si O O Si O O Si O Si O Si Si O Si Si Si O O O O O O O O Si O O O O Si O O O O O O O O O O O O O O O O O O Hf Hf O O O O O O O O O Hf O O O O O O O O Hf O O O Hf O Hf O O Hf O Hf Hf Hf O O O Hf O O Hf Hf O O Hf O O Hf Hf O O O Hf Hf O O Hf Hf O Hf O O O O Hf Hf O O Hf O O O O Y O O O Y O O Ta O Ta", "tags": "101111000111011101011101101001101000010001110000010101001001000001010111211112112111222122212111221211221122222222112222112121111211212112121221111111111111", "positions_angstrom": [[4.06, 5.122, 13.105], [4.583, 10.281, 6.203], [4.524, 7.006, 10.649], [9.466, 10.092, 12.372], [5.839, 9.75, 11.318], [8.425, 3.99, 10.149], [7.96, 3.932, 8.589], [3.571, 0.845, 5.445], [2.392, 4.998, 7.707], [0.625, 3.298, 13.729], [5.845, 6.794, 9.75], [8.646, 6.14, 13.93], [2.43, 1.911, 5.962], [2.804, 1.429, 11.463], [5.416, 1.988, 10.399], [2.9, 0.795, 9.956], [4.439, 0.126, 7.806], [1.23, 3.776, 12.354], [9.932, 1.533, 7.462], [9.127, 5.029, 11.174], [8.907, 9.887, 10.856], [4.022, 6.049, 14.445], [4.771, 2.489, 8.984], [9.297, 9.113, 13.673], [6.652, 2.525, 11.225], [3.667, 1.329, 8.608], [3.209, 6.622, 9.782], [2.744, 3.464, 5.534], [8.448, 7.494, 6.76], [7.204, 6.534, 14.619], [1.606, 2.489, 11.428], [3.612, 7.319, 6.49], [2.622, 4.586, 12.649], [7.721, 10.218, 6.022], [0.664, 5.128, 5.842], [2.115, 6.365, 8.539], [6.062, 6.389, 8.229], [7.789, 2.236, 13.88], [2.249, 4.91, 6.083], [8.604, 1.15, 8.315], [9.87, 1.815, 5.858], [4.248, 2.248, 11.571], [9.967, 8.817, 10.254], [8.953, 6.457, 10.421], [9.361, 3.34, 5.52], [0.924, 1.578, 5.393], [7.606, 2.42, 8.13], [9.434, 7.773, 8.038], [8.337, 8.736, 5.72], [9.899, 7.39, 9.516], [4.711, 6.505, 7.369], [2.806, 0.482, 12.768], [7.852, 10.403, 7.634], [7.385, 9.292, 11.063], [9.651, 4.77, 6.264], [9.295, 4.494, 7.837], [0.734, 6.516, 9.309], [6.132, 10.405, 5.677], [3.072, 6.178, 5.434], [8.401, 5.149, 12.64], [4.128, 8.732, 5.904], [7.008, 7.414, 7.454], [8.808, 6.131, 5.93], [6.715, 4.896, 8.218], [2.352, 7.602, 7.5], [5.585, 0.042, 12.748], [8.712, 0.802, 5.278], [5.177, 4.009, 13.645], [2.51, 1.845, 7.589], [8.907, 0.694, 9.862], [4.739, 8.542, 11.21], [0.181, 4.661, 11.471], [8.524, 1.733, 22.648], [5.715, 6.922, 18.596], [6.728, 10.321, 18.95], [9.781, 2.03, 19.106], [7.265, 1.791, 18.5], [8.494, 3.484, 20.694], [1.822, 6.245, 15.992], [5.585, 0.382, 10.18], [0.839, 8.719, 22.722], [9.765, 8.589, 19.129], [9.727, 3.537, 17.033], [4.916, 8.687, 15.0], [4.648, 5.222, 21.178], [8.528, 8.726, 22.658], [8.491, 10.473, 20.702], [9.814, 7.155, 16.993], [5.768, 3.475, 20.882], [3.278, 1.726, 22.66], [8.497, 6.984, 20.692], [9.377, 7.492, 13.385], [0.524, 6.978, 20.892], [0.729, 2.059, 17.823], [4.501, 5.295, 19.105], [2.7, 8.577, 17.202], [3.28, 8.717, 22.648], [7.238, 6.975, 22.274], [6.631, 10.181, 16.925], [9.904, 5.23, 21.179], [3.15, 0.382, 16.158], [9.752, 5.392, 18.885], [7.232, 3.479, 22.274], [3.245, 6.955, 20.7], [0.165, 5.426, 16.781], [3.206, 10.313, 18.382], [9.904, 8.725, 21.191], [3.238, 10.478, 20.703], [3.239, 3.466, 20.694], [3.278, 5.213, 22.654], [9.905, 1.727, 21.186], [0.837, 1.728, 22.716], [0.835, 5.228, 22.712], [7.236, 10.477, 22.282], [6.767, 8.534, 15.628], [2.609, 1.867, 18.662], [0.516, 3.477, 20.896], [1.989, 10.473, 22.291], [6.089, 8.723, 22.706], [0.517, 10.475, 20.908], [8.265, 3.586, 18.489], [5.864, 1.856, 16.834], [6.083, 5.226, 22.703], [7.827, 9.388, 14.288], [8.525, 5.234, 22.645], [3.966, 10.361, 14.3], [6.08, 2.174, 13.147], [9.515, 5.247, 15.02], [4.543, 3.396, 16.95], [1.988, 6.969, 22.285], [1.261, 9.964, 16.048], [4.711, 8.875, 19.03], [4.647, 1.727, 21.184], [10.348, 9.468, 14.806], [6.085, 1.732, 22.707], [7.162, 8.396, 19.222], [4.763, 6.697, 16.807], [4.656, 8.721, 21.181], [3.346, 3.743, 18.491], [5.763, 10.476, 20.898], [7.247, 7.321, 17.148], [1.988, 3.473, 22.283], [5.77, 6.972, 20.883], [1.174, 10.466, 18.016], [4.944, 0.99, 18.581], [0.377, 1.342, 15.989], [5.812, 5.045, 15.645], [2.471, 8.836, 14.638], [7.189, 5.425, 18.708], [7.129, 3.418, 16.539], [9.503, 2.822, 14.907], [5.261, 1.372, 14.93], [4.658, 6.003, 11.903], [8.735, 7.176, 18.576], [1.604, 4.095, 17.712], [3.223, 7.429, 15.742]]}, "structure_after_r2SCAN": {"cell_angstrom": [10.5, 10.5, 28.0], "elements": "Si Si Si O Si O Si O O O O Si Si Si Si O O Si O Si Si O O Si O Si O O Si O O Si O Si O Si Si O Si Si Si O O O O O O O O Si O O O O Si O O O O O O O O O O O O O O O O O O Hf Hf O O O O O O O O O Hf O O O O O O O O Hf O O O Hf O Hf O O Hf O Hf Hf Hf O O O Hf O O Hf Hf O O Hf O O Hf Hf O O O Hf Hf O O Hf Hf O Hf O O O O Hf Hf O O Hf O O O O Y O O O Y O O Ta O Ta", "tags": "101111000111011101011101101001101000010001110000010101001001000001010111211112112111222122212111221211221122222222112222112121111211212112121221111111111111", "positions_angstrom": [[3.935, 5.202, 13.07], [4.583, 10.281, 6.203], [4.51, 7.034, 10.635], [9.387, 10.121, 12.395], [5.767, 9.792, 11.338], [8.39, 3.965, 10.15], [7.96, 3.932, 8.589], [3.571, 0.845, 5.445], [2.392, 4.998, 7.707], [0.556, 3.316, 13.635], [5.834, 6.808, 9.747], [8.384, 6.195, 13.844], [2.43, 1.911, 5.962], [2.701, 1.51, 11.396], [5.373, 2.019, 10.417], [2.864, 0.807, 9.934], [4.439, 0.126, 7.806], [1.148, 3.836, 12.27], [9.932, 1.533, 7.462], [9.019, 5.067, 11.146], [8.848, 9.898, 10.868], [3.759, 6.135, 14.39], [4.771, 2.489, 8.984], [9.056, 9.135, 13.655], [6.574, 2.58, 11.27], [3.667, 1.329, 8.608], [3.208, 6.622, 9.77], [2.744, 3.464, 5.534], [8.448, 7.494, 6.76], [6.957, 6.599, 14.54], [1.522, 2.591, 11.286], [3.612, 7.319, 6.49], [2.536, 4.646, 12.537], [7.721, 10.218, 6.022], [0.664, 5.128, 5.842], [2.115, 6.365, 8.539], [6.062, 6.389, 8.229], [7.588, 2.194, 13.956], [2.249, 4.91, 6.083], [8.604, 1.15, 8.315], [9.87, 1.815, 5.858], [4.16, 2.297, 11.547], [9.908, 8.816, 10.285], [8.875, 6.467, 10.351], [9.361, 3.34, 5.52], [0.924, 1.578, 5.393], [7.606, 2.42, 8.13], [9.434, 7.773, 8.038], [8.337, 8.736, 5.72], [9.883, 7.4, 9.517], [4.711, 6.505, 7.369], [2.61, 0.582, 12.704], [7.852, 10.403, 7.634], [7.318, 9.332, 11.103], [9.651, 4.77, 6.264], [9.295, 4.494, 7.837], [0.734, 6.546, 9.32], [6.132, 10.405, 5.677], [3.072, 6.178, 5.434], [8.201, 5.183, 12.56], [4.128, 8.732, 5.904], [7.008, 7.414, 7.454], [8.808, 6.131, 5.93], [6.715, 4.896, 8.218], [2.352, 7.602, 7.5], [5.416, 0.091, 12.743], [8.712, 0.802, 5.278], [5.032, 4.107, 13.67], [2.51, 1.845, 7.589], [8.876, 0.697, 9.868], [4.689, 8.575, 11.18], [0.071, 4.759, 11.478], [8.119, 1.834, 22.549], [5.318, 7.032, 18.525], [6.384, 10.42, 18.873], [9.429, 2.132, 18.999], [6.922, 1.877, 18.432], [8.088, 3.584, 20.594], [1.457, 6.357, 15.844], [5.552, 0.419, 10.193], [0.434, 8.82, 22.622], [9.361, 8.677, 19.02], [9.419, 3.606, 16.908], [4.624, 8.739, 14.913], [4.243, 5.322, 21.079], [8.122, 8.826, 22.558], [8.086, 10.573, 20.602], [9.405, 7.204, 16.886], [5.363, 3.575, 20.782], [2.873, 1.826, 22.561], [8.091, 7.084, 20.593], [9.149, 7.532, 13.314], [0.118, 7.078, 20.793], [0.394, 2.162, 17.728], [4.115, 5.4, 19.021], [2.329, 8.656, 17.093], [2.874, 8.817, 22.549], [6.832, 7.075, 22.175], [6.305, 10.27, 16.838], [9.499, 5.33, 21.08], [2.938, 0.45, 16.136], [9.354, 5.466, 18.803], [6.827, 3.58, 22.175], [2.839, 7.055, 20.601], [-0.163, 5.522, 16.686], [2.871, 10.414, 18.265], [9.499, 8.825, 21.092], [2.833, 10.579, 20.604], [2.834, 3.566, 20.595], [2.872, 5.313, 22.555], [9.499, 1.827, 21.087], [0.432, 1.828, 22.617], [0.429, 5.328, 22.613], [6.83, 10.577, 22.183], [6.472, 8.641, 15.53], [2.265, 1.972, 18.56], [0.111, 3.577, 20.796], [1.583, 10.573, 22.192], [5.683, 8.823, 22.606], [0.112, 10.575, 20.809], [7.928, 3.671, 18.369], [5.525, 1.96, 16.776], [5.678, 5.326, 22.604], [7.55, 9.424, 14.162], [8.119, 5.334, 22.546], [3.735, 10.445, 14.237], [5.906, 2.257, 13.17], [9.268, 5.297, 14.911], [4.211, 3.502, 16.869], [1.582, 7.069, 22.186], [0.981, 10.086, 15.953], [4.334, 8.974, 18.937], [4.242, 1.827, 21.085], [9.987, 9.433, 14.909], [5.68, 1.832, 22.608], [6.778, 8.483, 19.119], [4.354, 6.8, 16.761], [4.25, 8.821, 21.082], [2.995, 3.844, 18.389], [5.358, 10.576, 20.798], [6.841, 7.403, 17.046], [1.583, 3.573, 22.184], [5.364, 7.072, 20.784], [0.836, 10.576, 17.907], [4.604, 1.096, 18.508], [0.188, 1.472, 15.849], [5.536, 5.184, 15.68], [2.182, 8.972, 14.529], [6.794, 5.518, 18.593], [6.792, 3.525, 16.51], [9.362, 2.921, 14.748], [4.967, 1.48, 14.862], [4.63, 6.057, 11.907], [8.342, 7.254, 18.472], [1.261, 4.224, 17.642], [2.884, 7.522, 15.63]]}, "run_times": ["melt and quench of 2 cells with the learned potential PET-MAD, 64 runs (156 atoms): 2,221 to 5,518 s each on 4 vCPUs (AMD EPYC, Intel Xeon).", "r²SCAN relaxation, 127 runs (156 atoms): 96 to 543 s each on 16 vCPUs (AMD EPYC, Intel Xeon).", "HSE06 single point, 4 runs (156 atoms): 345 to 803 s each on 16 vCPUs (AMD EPYC, Intel Xeon)."]}